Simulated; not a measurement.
{"property": "core-level binding energies and their shifts (XPS)", "surface": "amorphous SiO₂ with 4.1 OH per nm²", "species": "What this step leaves on the surface.", "step": "Co-reactant's ligand exchange, on amorphous SiO₂ with 4.1 OH per nm²: first HfCl₄ binds at O–H and loses Cl as HCl; then the grafted group loses Cl as HCl to another O–H; and in this step H₂O replaces the grafted group's Cl with OH, releasing HCl", "equation": "(O)₂HfCl₂* + H₂O → (O)₂HfCl(OH)* + HCl", "notation": "A star marks what is bound to the surface. The atoms before a grafted atom count the surface's hydrogens that its ligands have taken, and it may be bonded to more.", "molecules": ["HfCl₄, hafnium tetrachloride", "H₂O, water", "HCl, hydrogen chloride"], "structure_from": "r²SCAN+rVV10 in our DFT code relaxed it, after a search with a learned potential. In that functional the step's energy is +0.26 eV, where a negative one is downhill. That doesn't show that the step occurs, and the product may have lower forms.", "series": ["Core levels after a step on several surfaces: first HfCl₄ binds at X–H and loses Cl as HCl; then the grafted group loses Cl as HCl to another X–H; and in this step H₂O replaces the grafted group's Cl with OH, releasing HCl, changing the surface", "Core levels after a step on amorphous SiO₂ with 4.1 OH per nm²: first MCl₄ binds at O–H and loses Cl as HCl; then the grafted group loses Cl as HCl to another O–H; and in this step H₂O replaces the grafted group's Cl with OH, releasing HCl, changing the central atom M", "Core levels after a step on amorphous SiO₂ with 4.1 OH per nm²: first HfL₄ binds at O–H and loses L as HL; then the grafted group loses L as HL to another O–H; and in this step H₂O replaces the grafted group's L with OH, releasing HL, changing the ligand L"], "slab": "The slab was cut from a glass that the learned potential PET-MAD-S 1.6 quenched from the melt, and that r²SCAN+rVV10 relaxed to zero stress. Its lower part is held, and the cut bonds there are capped with H or OH. That potential chose which silanols to condense, and annealed the top, and r²SCAN+rVV10 then chose among several forms. Here its cell has 61 O, 29 Si, 11 H, Hf and Cl in all, on 1.45 nm², which makes 0.69 of the added species per nm². This is one patch of 1.5 nm² of one glass, whose sites differ from each other and from other patches'. It has strained small rings, and hollows about 5 Å deep. The clean face is metastable, as a rearranged form of a slab of 101 atoms lies about 1.6 eV lower in r²SCAN+rVV10.", "definition": "A binding energy is the energy that takes one electron out of that atom's core shell, with the other electrons relaxed and the nuclei held, as in the main line of an X-ray photoelectron spectrum (XPS). It counts from the clean face's vacuum level, with the substrate's own lines held where they are on the clean face, as spectra are aligned in practice. A measured spectrum counts from the sample's Fermi level, and so lies several eV lower, so it's the distances between the lines here, the substrate's included, that compare with one. A shift is this line less the other, so that a positive one is a higher binding energy. Its initial-state part is the change in the depth of the shell's Kohn–Sham level without a hole, and its final-state part is the rest, which is negative where the hole is better screened. Satellites, multiplets and vibrations are left out.", "method": "Plane-wave PAW DFT in VASP 6.6.1, in r²SCAN, HSE06 and PBEsol, all on that one structure, with a cutoff of 450 eV, real-space projectors, Gaussian smearing of 0.05 eV, the Γ point, and the Coulomb kernel cut off across the vacuum. The PAW files are O, Si_GW, H, Hf_sv_GW and Cl_GW. Each energy is the difference of two self-consistent total energies, with and without the hole (ΔSCF). The hole is spherical and has no spin, and the rest of the core is frozen. The runs have no spin. The electron leaves the slab. Our own classical correction turns the thin slab, with a hole in every cell, into a thick solid with one hole. It treats the hole as a charge in a layered dielectric (after Komsa and Pasquarello, Phys. Rev. Lett. 110, 095505, 2013), whose permittivity is the slab's own answer to a field in r²SCAN. With a hole the bands' fillings are held, with few or no empty bands, so VASP's warnings of too few bands and of their order are expected. The energy is minimised until a step gains under 3 meV, or for at most 16 steps (twice, if those still gain over 30), in PBEsol from the ground state's orbitals, and then in each other functional from the last one's. That aims at the state which grows out of the ground state, though where the hole pulls an empty level down, electrons can drift into it. Charges are Bader's, from critic2, and count the hole's own. They're only a rough guide to a shift, since a hole makes its atom's basin swell, and the border between two atoms of one element moves easily. So a species' gain of Bader electrons overstates what the hole draws from the slab, most of all where its atom is bonded to the surface. A bond here is a distance within about 0.4 Å of the sum of two covalent radii.", "scale": "The calculation gives only differences, so each functional is made to match one measured line of each element, which no shift depends on: Hf 4f7/2 at 14.2 eV from the Fermi level in hafnium (as given by the X-Ray Data Booklet), with HSE06 made to match r²SCAN on HfCl4 gas instead; Cl 2p3/2 at 207.39 eV in HCl gas (as given by Beach, 1985); O 1s at 539.9 eV in H2O gas (as given by Ozaki et al., 2016); Si 2p3/2 at 107.1 eV in SiH4 gas (our estimate from the 107.3 eV that Ozaki et al., 2016 give for Si 2p, which we take for the doublet's centre). ", "known_errors": "Our lab check was on OH, water and small molecules on oxides, half of them on TiO₂. r²SCAN missed 14 measured shifts between two lines of one element in one sample by 0.30 eV on average, or 11% of their mean size (HSE06 by 0.31 eV and PBEsol by 0.29 eV), and by 1.1 at most, and had the right sign in 14 of the 14 of 0.2 eV or more. It missed 4 distances between lines of unlike elements by 0.34 eV on average, or 0.16% (HSE06 by 0.26 eV and PBEsol by 0.53 eV), and by 0.5 at most. That met our own marks. It had no case like this one, with such a species on this sort of substrate, so these values' errors may be larger. A transition metal's own line in a compound is less sure: r²SCAN missed 6 measured shifts of Ti, Cr, Fe and Co between gases by 0.45 eV on average, or 18% (HSE06 by 0.30 eV). The scale of Hf is set in a metallic crystal, and carries over to other materials less well. On such scales r²SCAN's binding energies of gases were off from measurements by -0.1 to +0.1 eV for Sn, -1.2 to -0.3 eV for Ti, -1.1 to -0.3 eV for Cr, +0.3 to +0.4 eV for Fe and +0.2 to +0.9 eV for Co (at most 0.3%), and no other element was tested. A distance between such a line and another element's has that error too, and shifts between like compounds should be surer. On the molecules by which we chose the PAW files, r²SCAN's shifts differed on average from those of all-electron PySCF, whose whole core relaxes, by 0.04 eV for Hf (2%; 3 molecules; 0.25 eV in the final-state part alone), 0.09 eV for Cl (3%; 7 molecules; 0.03 eV in the final-state part alone), 0.03 eV for O (2%; 8 molecules; 0.05 eV in the final-state part alone) and 0.18 eV for Si (7%; 6 molecules; 0.11 eV in the final-state part alone). In tests on a few insulators and semiconductors, a line moved by 0.03 eV on average and 0.16 at most with the holes twice as far apart, at the same coverage (21 holes, in PBEsol); by 0.03 eV on average and 0.10 at most with a thicker slab (9 holes, in PBEsol); by 0.01 eV on average and 0.08 at most with a finer k-mesh (15 holes, in PBEsol); by 0.03 eV on average and 0.13 at most with a cutoff of 600 eV and exact projectors (9 holes, in r²SCAN). Between our thin slabs of one compound, the distance of the substrate's own lines from each other varies by up to about 0.4 eV (0.7 in SrTiO₃). No shift of a surface species from a free molecule was checked against measurements, and such a one also has the error of the face's vacuum level. The lines are for this coverage, and include the field of the species in the other cells. In three PBEsol tests outside metals, a quarter of the coverage moved a line by 0.14 to 0.37 eV, or 14 to 27% of the species' change to the vacuum level. A line also depends on its structure: bonds 0.02 Å shorter moved one molecule's Hf 4f by 0.22 eV.", "substrate": {"about": "Its own lines are of a hole on one atom near the clean slab's middle, which is only 5 Å under its outermost atoms, moved by their initial-state shifts to the mean of that element's atoms there.", "binding_energy_eV": {"Si 2p3/2": {"r²SCAN": 108.86, "HSE06": 108.91, "PBEsol": 108.59}, "O 1s": {"r²SCAN": 538.2, "HSE06": 538.17, "PBEsol": 538.16}}, "standard_deviation_of_those_atoms'_levels_in_r²SCAN_eV": {"Si": 0.18, "O": 0.16}, "electronic_permittivity_in_the_slab's_middle_in_r²SCAN": 2.3, "change_of_the_vacuum_level_from_the_clean_face's_in_r²SCAN_eV": -0.06}, "lines": [{"line": "Hf 4f7/2", "atom": "Hf1", "which_is": "Hf in ClHHfO, bonded to O and Cl, and to 3 O of the surface", "atoms_like_it_with_itself": 1, "bond_lengths_ang": {"O": [1.9], "Cl": [2.47], "surface O": [1.92, 1.95, 2.41]}, "height_over_the_clean_face's_outermost_heavy_atom_ang": 0.6, "binding_energy_eV": {"r²SCAN": 23.08, "HSE06": 23.09, "PBEsol": 22.7}, "shifts": [{"from": "free HfCl4's Hf bonded to 4 Cl", "eV": {"r²SCAN": -1.19, "HSE06": -1.18, "PBEsol": -1.19}, "initial-state_part_in_r²SCAN_eV": -0.95, "final-state_part_in_r²SCAN_eV": -0.24}], "in_r²SCAN": {"bader_charge_without_and_with_the_hole_e": [2.59, 2.74], "species'_gain_of_bader_electrons_with_the_hole": 0.48, "correction_for_the_hole's_images_already_included_eV": 2.41}}, {"line": "Cl 2p3/2", "atom": "Cl2", "which_is": "Cl in ClHHfO, bonded to Hf", "atoms_like_it_with_itself": 1, "bond_lengths_ang": {"Hf": [2.47]}, "hydrogen_bonds": ["accepted from O, 2.12 Å from the H"], "height_over_the_clean_face's_outermost_heavy_atom_ang": 1.3, "binding_energy_eV": {"r²SCAN": 205.05, "HSE06": 205.08, "PBEsol": 205.07}, "shifts": [{"from": "free HfCl4's Cl bonded to Hf", "eV": {"r²SCAN": -1.08, "HSE06": -1.07, "PBEsol": -1.07}, "initial-state_part_in_r²SCAN_eV": -0.59, "final-state_part_in_r²SCAN_eV": -0.49}], "in_r²SCAN": {"bader_charge_without_and_with_the_hole_e": [-0.7, 0.07], "species'_gain_of_bader_electrons_with_the_hole": 0.21, "correction_for_the_hole's_images_already_included_eV": 2.47}}, {"line": "O 1s", "atom": "O3", "which_is": "O in ClHHfO, bonded to H and Hf", "atoms_like_it_with_itself": 1, "bond_lengths_ang": {"H": [0.96], "Hf": [1.9]}, "height_over_the_clean_face's_outermost_heavy_atom_ang": 2.3, "binding_energy_eV": {"r²SCAN": 537.92, "HSE06": 537.92, "PBEsol": 537.94}, "shifts": [{"from": "the substrate's own line", "eV": {"r²SCAN": -0.28, "HSE06": -0.25, "PBEsol": -0.22}, "initial-state_part_in_r²SCAN_eV": -0.36, "final-state_part_in_r²SCAN_eV": 0.08}, {"from": "free H2O's O bonded to 2 H", "eV": {"r²SCAN": -1.98, "HSE06": -1.98, "PBEsol": -1.96}, "initial-state_part_in_r²SCAN_eV": 0.49, "final-state_part_in_r²SCAN_eV": -2.47}], "in_r²SCAN": {"bader_charge_without_and_with_the_hole_e": [-1.23, -0.72], "species'_gain_of_bader_electrons_with_the_hole": 0.22, "correction_for_the_hole's_images_already_included_eV": 2.55}}, {"line": "O 1s", "atom": "O4", "which_is": "surface O bonded to H and Si, and to Hf of the species", "atoms_like_it_with_itself": 1, "bond_lengths_ang": {"H": [0.97], "Si": [1.68], "species Hf": [2.41]}, "height_over_the_clean_face's_outermost_heavy_atom_ang": -0.3, "binding_energy_eV": {"r²SCAN": 539.84, "HSE06": 539.85, "PBEsol": 539.72}, "shifts": [{"from": "the substrate's own line", "eV": {"r²SCAN": 1.63, "HSE06": 1.68, "PBEsol": 1.56}, "initial-state_part_in_r²SCAN_eV": 1.37, "final-state_part_in_r²SCAN_eV": 0.26}], "in_r²SCAN": {"bader_charge_without_and_with_the_hole_e": [-1.51, -0.9], "correction_for_the_hole's_images_already_included_eV": 2.33}}, {"line": "O 1s", "atom": "O5", "which_is": "surface O bonded to Si, and to Hf of the species", "atoms_like_it_with_itself": 1, "bond_lengths_ang": {"Si": [1.59], "species Hf": [1.92]}, "height_over_the_clean_face's_outermost_heavy_atom_ang": -0.5, "binding_energy_eV": {"r²SCAN": 537.04, "HSE06": 537.03, "PBEsol": 537.1}, "shifts": [{"from": "the substrate's own line", "eV": {"r²SCAN": -1.17, "HSE06": -1.14, "PBEsol": -1.06}, "initial-state_part_in_r²SCAN_eV": -0.84, "final-state_part_in_r²SCAN_eV": -0.33}], "in_r²SCAN": {"bader_charge_without_and_with_the_hole_e": [-1.43, -0.81], "correction_for_the_hole's_images_already_included_eV": 2.32}}, {"line": "O 1s", "atom": "O6", "which_is": "surface O bonded to Si, and to Hf of the species", "atoms_like_it_with_itself": 1, "bond_lengths_ang": {"Si": [1.6], "species Hf": [1.95]}, "height_over_the_clean_face's_outermost_heavy_atom_ang": 0.0, "binding_energy_eV": {"r²SCAN": 537.35, "HSE06": 537.35, "PBEsol": 537.4}, "shifts": [{"from": "the substrate's own line", "eV": {"r²SCAN": -0.85, "HSE06": -0.82, "PBEsol": -0.76}, "initial-state_part_in_r²SCAN_eV": -0.47, "final-state_part_in_r²SCAN_eV": -0.38}], "in_r²SCAN": {"bader_charge_without_and_with_the_hole_e": [-1.44, -0.81], "correction_for_the_hole's_images_already_included_eV": 2.34}}], "agreement_of_the_functionals": {"shifts_whose_sign_they_agree_on": 7, "shifts_whose_sign_they_disagree_on": 0, "their_mean_span": "0.06 eV, or 5% of the shifts' mean size"}, "clean_face's_top_atoms'_binding_energies_in_r²SCAN_eV": ["O bonded to H and Si, 0.0 Å deep: 537.80", "O bonded to H and Si, 0.4 Å deep: 538.92", "O bonded to 2 Si, 2.8 Å deep: 538.15"], "structure": {"about": "In Å, with z along the outward normal. The atoms with lines are numbered, and the rest of the species and the slab's nearest atoms follow.", "cell_ang": [[12.048, 0.0, 0.0], [-0.184, 12.041, 0.0], [0.0, 0.0, 23.0]], "atoms": ["Hf1 0.00 0.00 0.00", "Cl2 2.10 -1.09 0.71", "O3 -0.68 0.49 1.70", "O4 1.81 1.31 -0.90", "O5 -0.89 1.22 -1.19", "O6 -1.06 -1.50 -0.68", "H -1.43 0.94 2.08", "H 2.60 0.86 -0.57", "Si -0.95 2.49 -2.13", "Si -1.51 -2.36 -1.94", "Si 2.00 2.57 -1.99", "H 2.20 -2.82 -0.52", "O 0.55 3.19 -2.16", "O -0.33 -3.48 -2.17", "O -2.04 3.50 -1.55", "O -1.21 1.97 -3.66", "O -1.86 -1.42 -3.24", "O 2.60 1.97 -3.40", "O 3.06 3.66 -1.40", "O -2.80 -3.32 -1.74", "O 2.18 -3.59 -1.10", "H -2.05 4.46 -1.74"]}, "run_times": ["the ground state of a slab in VASP, in PBEsol and then r²SCAN and then HSE06, with its answer to a field (103 atoms): 843 s on 16 vCPUs (Intel Xeon).", "a core hole of a slab in VASP, in PBEsol and then r²SCAN and then HSE06, 6 runs (103 atoms): 683 to 908 s each on 16 vCPUs (AMD EPYC, Intel Xeon)."]}